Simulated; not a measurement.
{"formula": "La2B2C3", "space_group": "C2/m", "property": "relaxed structure and formation energy", "method": {"name": "r²SCAN", "program": "dft", "known_error": "On alloys and other crystals with few anions or none in our tests, it missed measured formation enthalpies by 0.05 eV per atom and volumes by 1.5% on average. Its competing phases and elements may have used any of our builds. Put on one zero, their energies agreed within 0.13 meV per atom in nine of ten, but about one magnetic run in fifty ended in another state."}, "notes": ["A learned potential took the relaxation's first steps, and DFT finished it. No distortion of lower symmetry was looked for, except any that an order of spins or orbitals brings, so the crystal may be unstable against one.", "The hull is built from a list of measured and predicted phases of these elements, in the same method. Most of those were relaxed by a learned potential and then loosely by DFT, which in a few left the potential's cell as it was.", "A label such as C1 counts that element's sites, in the structure's order.", "The formation energy is relative to double hcp La, α-rhombohedral B and graphite.", "Our list of phases has no other structure of this formula, so none was compared."], "caution": "Some of these results are doubtful; see the notes after them.", "structure": {"cell": {"a": 14.184, "b": 3.921, "c": 4.116, "beta": 94.01}, "sites": [["La", "4i", 0.352, 0, 0.7412], ["B", "4i", 0.0791, 0, 0.8067], ["C", "2a", 0, 0, 0], ["C", "4i", 0.1727, 0, 0.7084]], "relaxed_in": "r²SCAN", "before_relaxation": {"source": "a calculated one from the Alexandria database", "space_group": "C2/m", "cell": {"a": 14.227, "b": 3.919, "c": 4.098, "beta": 94.17}, "sites": [["La", "4i", 0.3518, 0, 0.7424], ["B", "4i", 0.0791, 0, 0.8051], ["C", "2a", 0, 0, 0], ["C", "4i", 0.1733, 0, 0.7088]]}}, "values": {"formation_energy_eV_per_atom": -0.412, "energy_above_hull_meV_per_atom": 59, "cohesive_energy_eV_per_atom": 6.57, "band_gap_eV": 0.08, "gap_is_direct": true, "least_direct_gap_eV": 0.08, "density_g_per_cm3": 4.88, "volume_Å3_per_atom": 16.31, "magnetic_order": "none", "dimensions_of_bonding": 3, "is_polar": false, "nearest_neighbours_Å": {"B–C": 1.42, "La–C": 2.54}, "neighbours": {"La": "7 C at 2.54 to 3.04 Å, 2 B at 2.83 Å and 4 La at 3.92 Å [2 more B at 3.19 Å]", "B": "2 C at 1.42 Å (163° apart) and 2 La at 2.83 Å", "C1": "2 B at 1.42 Å (180° apart) and 4 La at 3.01 Å", "C2": "1 B at 1.42 Å and 5 La (1 at 2.54, 2 at 2.70 and 2 at 3.04 Å)"}, "lowest_mixture_of_other_formulas": [{"formula": "LaB2C2", "space_group": "P4/mbm", "share_of_atoms": 0.549, "formation_energy_eV_per_atom": -0.525, "structure_is_from": "the Materials Project"}, {"formula": "La2BC2", "space_group": "C2/m", "share_of_atoms": 0.33, "formation_energy_eV_per_atom": -0.435, "structure_is_from": "OQMD"}, {"formula": "La4C7", "space_group": "P2_1/c", "share_of_atoms": 0.121, "formation_energy_eV_per_atom": -0.325, "structure_is_by_analogy": true}], "energy_above_that_mixture_meV_per_atom": 59}, "notes_on_the_results": {"notes": ["With a gap as narrow as this crystal's, r²SCAN can put the wrong valley lowest, as it does in Ge.", "Through its 7 C, La shares faces with 2 La, edges with 7 La, and corners with 6 La. That count leaves out B.", "No moments survive from a start with parallel spins.", "The band gap is direct, at Γ.", "In r²SCAN, a gap as narrow as this crystal's is often half the real one, or less."]}, "run_times": {"relaxation_and_ground_state": ["The learned potential PET-MAD, first guess at the structure, which DFT may not use (7 atoms): 11 s on 4 vCPUs (AMD EPYC).", "r²SCAN single point, 3 runs (7 atoms): from 9 s (100 k-points, spin-polarised) to 11 s (280 k-points, spin-polarised, light settings) on 4 vCPUs (Intel Xeon), summing to 29 s.", "r²SCAN single point (7 atoms, 800 k-points): 7 s on 16 vCPUs (AMD EPYC).", "r²SCAN relaxation (7 atoms, 336 k-points, 7 steps): 11 s on 16 vCPUs (AMD EPYC).", "r²SCAN single point with band energies (7 atoms, 400 k-points, bands at 543 k-points): 16 s on 16 vCPUs (Intel Xeon).", "r²SCAN single point with band energies (7 atoms, 400 k-points, bands at 28 k-points): 23 s on 4 vCPUs (Intel Xeon).", "Together these used 13 vCPU-minutes."]}}